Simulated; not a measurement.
{"property": "adsorption energy", "adsorbate": "Ta(NtBu)(NEt2)3", "adsorbate_name": "(tert-butylimido)tris(diethylamido)tantalum", "adsorbate_formula": "C16H39N4Ta", "surface": "a free monolayer of MoS₂", "series": ["Adsorption of compounds of Ta on a free monolayer of MoS₂, changing the ligands", "Adsorption of Ta(NtBu)(NEt2)3 on layered materials, changing the material"], "definition": "The energy of the slab with one adsorbate, less those of the relaxed clean slab and the free adsorbate, so that a negative one means binding. It has no zero-point, thermal or spin–orbit term.", "method": "Plane-wave PAW DFT, with a dipole correction and Gaussian smearing of 0.01 eV, extrapolated to none. r²SCAN+rVV10 relaxed the slabs at a cutoff of 570 eV with a shifted 2×2 mesh. rev-vdW-DF2, RPBE-D3, HSE06-D3 and ωB97M-V are self-consistent single points on those structures, at 510 eV (570 for ωB97M-V). D3 is the dftd3 library's, with zero damping for RPBE and Becke–Johnson damping for HSE06. The free adsorbate is in a box, at Γ, relaxed from a conformer that the learned potential OrbMol chose. The DFT code's cutoffs are the middle of a smooth edge, and its single points have its search for lower electronic states. The slab's runs have no spin, and that with the adsorbate was tested for a magnetic state.", "slab": "The sheet has the bulk crystal's lattice, and one atom is held so that it can't drift. Its cell has 32 S and 16 Mo, and one adsorbate on one side, which is 0.72 per nm².", "search": "The learned potential PET-MAD with D3 and another learned potential proposed poses from 240 starts and 48 further moves. DFT took a few steps in 10 trials, and went on to relax 4. The search was for the whole molecule, and didn't look for its reactions, whose products may lie much lower. Starts were put in contact, so a barrier may lie between the gas and a structure here.", "known_errors": "Against 9 measured energies of hydrocarbons, N₂ and CO on graphite or graphene, r²SCAN+rVV10 passed our check. It missed them by 0.01 eV on average (3% of their mean), and changes between like cases by 0.02 eV (7%). The other methods' errors in the energies were 6% in rev-vdW-DF2 and 6% in RPBE-D3. None of those adsorbates had Ta, so this case counts as unchecked. In 76 adsorptions of molecules on silicon and, less often, its oxide and nitride, mostly weak ones, the mean differences from our values corrected to CCSD(T) were 8% (0.05 eV) for r²SCAN+rVV10, 10% for rev-vdW-DF2, 12% for ωB97M-V, 15% for RPBE-D3 and 17% for HSE06-D3. In 70 random cases, two searches that were at least as thorough as this one differed by over 0.05 eV in five (by up to 1.2 eV, or about 50%), and in a sixth only one of them found a minimum with the molecule whole. So a lower structure is missed in a few per cent or more. In 25 cases, 1.3 to 2 times the area moved the energy by 0.02 eV on average (1%), and 0.19 at most. In 27 cases on nine crystalline faces, a slab half as thick again moved it by 0.01 eV on average (1%) and 0.08 at most, but on rutile TiO₂(110) the thickness moved it by up to 0.3 eV (12%).", "notes": ["Relaxed again without the slab, the molecule ended 0.01 eV below its first form in r²SCAN+rVV10, and the energies count from that lower one, which needn't be the lower in the other functionals."], "adsorption_energy_eV": {"r²SCAN+rVV10": -1.03, "rev-vdW-DF2": -0.99, "RPBE-D3": -1.13, "HSE06-D3": -1.45, "ωB97M-V": -1.26}, "agreement": "The 5 functionals agree on the sign. They span 0.46 eV, or 45% of r²SCAN+rVV10's value.", "log10_of_the_desorption_rate_per_s": {"about": "Only an estimate, which takes the binding energy for the barrier. Its prefactor of 1e16 per second is assumed, and could be off by two or three powers of ten. Each 0.1 eV of error in the energy is about another, and r²SCAN+rVV10 mostly binds too strongly, so the true rate is probably higher, and may lie outside the range. A reaction may come first.", "150 °C": {"r²SCAN+rVV10": 4, "range_over_the_functionals": [-1, 4]}, "300 °C": {"r²SCAN+rVV10": 7, "range_over_the_functionals": [3, 7]}}, "in_r²SCAN+rVV10": {"geometry": {"about": "A bond here is a distance within 0.4 Å of the sum of two covalent radii, or 0.3 Å with H.", "binding": "No atom of it is within bonding distance of the surface, and it has no ordinary hydrogen bond.", "pair_that_comes_nearest_to_a_bond_ang": {"adsorbate H to surface S": 2.72}, "height_of_its_lowest_C_over_the_outermost_S_ang": 3.17, "its_most_changed_bonds_free_and_adsorbed_ang": {"Ta–N": [[1.996, 1.983], [2.006, 2.016], [1.997, 2.002], [1.777, 1.781]]}, "largest_move_in_the_slab_but_for_H_ang": {"S": 0.02}, "shortest_distance_to_its_periodic_images_ang": 3.37}, "parts_of_the_energy_eV": {"straining_the_slab": 0.0, "straining_the_adsorbate": 0.05, "between_its_periodic_images_without_the_slab": -0.06, "joining_the_two_in_those_shapes": -1.02}, "rVV10's_term_within_the_whole_eV": -0.89, "bader_charges_e": {"net_on_the_adsorbate's_atoms": 0.02}, "dipole_of_the_free_adsorbate_debye": 1.66, "shift_of_the_vacuum_level_on_adsorption_eV": -0.28, "structure": {"about": "In Å, from the slab's nearest atom, with z along the outward normal.", "cell_ang": [[12.693, 0.0, 0.0], [-6.346, 10.992, 0.0], [0.0, 0.0, 27.0]], "adsorbate": ["Ta -3.37 -2.46 4.92", "C -6.90 -1.31 3.30", "C -5.85 -0.58 4.15", "C -5.38 0.69 3.42", "C -6.46 -0.20 5.50", "N -4.73 -1.45 4.34", "H -6.45 -1.66 2.37", "H -7.74 -0.65 3.06", "H -7.28 -2.18 3.84", "H -6.22 1.36 3.23", "H -4.92 0.43 2.47", "H -4.64 1.22 4.02", "H -5.73 0.34 6.11", "H -6.75 -1.10 6.04", "H -7.34 0.44 5.37", "C -5.42 -6.08 3.95", "C -4.76 -4.82 3.40", "N -3.69 -4.29 4.24", "C -2.58 -5.20 4.50", "C -1.89 -5.74 3.25", "H -5.80 -5.91 4.96", "H -4.72 -6.93 3.99", "H -6.25 -6.38 3.31", "H -5.50 -4.03 3.29", "H -4.37 -5.04 2.39", "H -2.90 -6.04 5.13", "H -1.83 -4.66 5.11", "H -2.53 -6.43 2.71", "H -0.97 -6.27 3.51", "H -1.63 -4.92 2.58", "C 0.51 -2.54 3.53", "C -0.41 -2.05 4.64", "N -1.72 -1.61 4.17", "C -1.69 -0.55 3.17", "C -0.94 0.71 3.60", "H 1.45 -2.93 3.94", "H 0.77 -1.74 2.83", "H 0.04 -3.34 2.95", "H 0.09 -1.23 5.18", "H -0.55 -2.84 5.38", "H -1.24 -0.92 2.24", "H -2.72 -0.29 2.94", "H 0.13 0.54 3.73", "H -1.05 1.48 2.82", "H -1.34 1.11 4.53", "C -2.78 -0.09 7.14", "C -3.39 -1.32 7.78", "N -3.29 -2.50 6.93", "C -3.55 -3.74 7.66", "C -5.00 -3.93 8.07", "H -2.88 0.78 7.80", "H -3.27 0.16 6.20", "H -1.72 -0.24 6.93", "H -4.44 -1.10 8.03", "H -2.88 -1.53 8.73", "H -3.25 -4.59 7.04", "H -2.90 -3.77 8.55", "H -5.14 -4.88 8.59", "H -5.34 -3.13 8.74", "H -5.65 -3.92 7.19"], "nearest_atoms_of_the_slab": ["S 0.00 0.00 0.00", "S -3.18 -5.50 -0.01", "S -6.36 0.00 -0.01", "S -1.59 -2.75 0.01", "S -3.19 0.00 0.00", "S -7.94 -2.75 0.00", "S -4.77 -2.75 0.01", "S -0.01 -5.50 0.00", "S 1.58 -2.75 0.00", "S -1.59 2.75 0.00", "S -6.35 -5.50 0.00", "S -4.77 2.74 0.00", "S -1.60 -8.25 0.00", "S -9.53 0.00 0.00"]}}, "orbital_levels_from_the_vacuum_eV": {"about": "A thin slab's edges differ from a thick crystal's, and may be those of either face. An empty level within 1.2 eV of the vacuum is left out.", "r²SCAN+rVV10": {"clean_slab_over_the_whole_zone": {"highest_filled": -6.16, "lowest_empty": -4.4}, "free_adsorbate": {"highest_filled": -4.67}, "clean_slab_on_the_mesh": {"highest_filled": -6.19, "lowest_empty": -4.34}, "with_the_adsorbate_on_the_mesh": {"highest_filled": -4.7, "lowest_empty": -4.06, "shares_of_those_on_the_adsorbate": [0.99, 0.0]}}, "HSE06": {"clean_slab_over_the_whole_zone": {"highest_filled": -6.38, "lowest_empty": -4.23}, "free_adsorbate": {"highest_filled": -5.28}, "clean_slab_on_the_mesh": {"highest_filled": -6.44, "lowest_empty": -4.16}, "with_the_adsorbate_on_the_mesh": {"highest_filled": -5.28, "lowest_empty": -3.96, "shares_of_those_on_the_adsorbate": [0.99, 0.0]}}}, "runs_below": "They are those on the slab with its adsorbate, and any that ran out of memory. The references' had like inputs, and are left out with their warnings. The first steps were stopped after six on purpose, which the DFT code can call a failure.", "run_times": ["relaxations with a learned potential, and not DFT (108 atoms): 26 s on one shared H100.", "search for poses with the learned potential PET-MAD-S 1.6.0 and D3 (108 atoms): 2,043 s on 16 vCPUs (AMD EPYC).", "r²SCAN+rVV10 first steps from several poses in the DFT code, 3 runs (108 atoms): 565 to 1,002 s each on 8 vCPUs (AMD EPYC).", "r²SCAN+rVV10 relaxation, 4 runs (108 atoms): 94 to 510 s each on 8 vCPUs (AMD EPYC).", "run in the DFT code that needed more memory, 2 runs: 460 to 542 s each on 8 vCPUs (AMD EPYC).", "r²SCAN+rVV10 single point, 2 runs (108 atoms): 549 to 576 s each on 16 vCPUs (AMD EPYC).", "rev-vdW-DF2 and RPBE single points (108 atoms): 104 s on 8 vCPUs (AMD EPYC).", "HSE06 single point (108 atoms): 27 s on one H200.", "ωB97M-V single point (108 atoms): 56 s on one H200."]}